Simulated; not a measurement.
{"formula": "Al2Mo3O12", "space_group": "Pbcn", "property": "point defect", "of": {"defect": "N on O's site", "site": ["O", "8d", 0.0208, 0.1796, 0.4239]}, "method": {"name": "r²SCAN supercell at one k-point, searched from several starting structures in PBEsol, corrected for its size, and set against HSE06's band edges", "program": "VASP 6.6.1, with our DFT code for the band edges and the permittivity, and pydefect 0.10.1 for the correction", "known_error": "Twenty-four acceptors' levels were 0.26 eV from measured ones on average, and mostly too deep; formation energies were 0.5 eV off for Schottky and Frenkel pairs, nearly all in halides, and a like calculation of neutral oxygen vacancies was 0.8 eV off."}, "notes": ["N₂ and O₂ are taken as no richer than at 1000 K and 1 bar, and all else is at 0 K.", "The remaining notes are on the crystal's structure and ground state.", "In a wide-gap oxide of Ti, V, Nb, Ta, Mo or W, the gap in r²SCAN is typically 0 to 15% below the measured edge of absorption, by our tests."], "caution": "Some of these results are doubtful; see the notes after them.", "structure": {"cell": {"a": 12.541, "b": 9.048, "c": 9.13}, "sites": [["Al", "8d", 0.1195, 0.2502, 0.0356], ["Mo", "4c", 0, 0.5242, 0.25], ["Mo", "8d", 0.1452, 0.1019, 0.3799], ["O", "8d", 0.0208, 0.1796, 0.4239], ["O", "8d", 0.0628, 0.3652, 0.8825], ["O", "8d", 0.0965, 0.4102, 0.1667], ["O", "8d", 0.1401, 0.0906, 0.9069], ["O", "8d", 0.1722, 0.1365, 0.1935], ["O", "8d", 0.2439, 0.1802, 0.4929]], "relaxed_in": "r²SCAN", "starting_structure": "a calculated one from the Materials Project"}, "values": {"host_band_gap_eV": 5.28, "stable_charges": null, "transition_levels": [{"charges": "+3/+2", "above_valence_band_eV": 0.24, "below_conduction_band_eV": 5.05}, {"charges": "+2/+1", "above_valence_band_eV": null, "below_conduction_band_eV": null}, {"charges": "+1/0", "above_valence_band_eV": null, "below_conduction_band_eV": null}, {"charges": "0/-1", "above_valence_band_eV": 2.46, "below_conduction_band_eV": 2.82}], "formation_energy_with_fermi_level_at_valence_band_top_eV": {"+3": 0.79, "+2": 1.03, "+1": null, "0": 3.87, "-1": 6.33}, "formation_energy_with_fermi_level_in_mid_gap_eV": 3.69, "growth_for_these_energies": {"favours_the_defect": "most", "chemical_potentials_from_elements_at_0_K_eV": {"N": -1.03, "O": -2.06}, "in_equilibrium_with": ["N₂ gas at 1000 K and 1 bar", "solid Al₂O₃ from the Materials Project", "solid Mo₄O₁₁ from OQMD"]}, "unpaired_electrons": {"+3": 0, "+2": 1, "+1": 0, "0": 1, "-1": 0}, "capture_of_a_carrier": {"charge_before": 0, "captures": "electron", "zero_phonon_line_eV": 2.82, "relaxation_energy_eV": 0.95, "mean_phonon_energy_meV": 89, "huang_rhys_factor": 10.6, "classical_barrier_to_nonradiative_capture_eV": 0.93, "emission_peak_if_radiative_eV": 1.87, "emission_width_at_300_K_eV": 0.71}}, "ground_state": {"method": "r²SCAN", "program": "our DFT code", "energy_above_hull_meV_per_atom": 0, "magnetic_order": "none"}, "notes_on_the_results": {"notes": ["Charges from +3 to −1 were calculated, in a supercell of 68 atoms whose images lie 9.0 Å apart. There, at one mean-value k-point, away from Γ, VASP relaxed 16 defect structures with PBEsol, and then, with r²SCAN, the best at each charge that the defect held. A relaxation stops, often at its first step in the second functional, once it is predicted to gain under 4 meV more in the first or 8 meV in the second, and that gain is counted. One that runs out of steps may have up to 50 meV left. The size correction (after Kumagai and Oba) uses a static permittivity of 6.3 to 6.7 by axis. Of three sites it is on the one that is lowest at a charge of −1, by 0.12 and 0.13 eV in PBEsol. Its other charges were started only there, and on another site its levels may differ. Of the six sites that O has, only three were calculated.", "Aligned by the mean electrostatic potential, HSE06's valence-band top lies 0.72 eV below r²SCAN's, and its conduction-band bottom 0.35 eV above r²SCAN's, whose gap is 4.21 eV with the supercell's settings. Unless it is said below, a deep level stays put while those edges move, so its depth changes by that edge's shift.", "At a charge of −1, it has 1 Mo at 1.72 Å and 1 Al at 1.90 Å, where O had 1 Mo at 1.76 Å and 1 Al at 1.91 Å. At a charge of 0, with one unpaired electron and 60% of the atoms' spin on one N, it has 1 Mo at 1.81 Å and 1 Al at 1.97 Å, where O had 1 Mo at 1.76 Å and 1 Al at 1.91 Å. At a charge of +2, with one unpaired electron and 57% of the atoms' spin on one N, it has 1 O at 1.33 Å and 1 Al at 2.00 Å, where O had 1 Mo at 1.76 Å and 1 Al at 1.91 Å (of which 1 Mo is now 2.08 Å away), and lies 0.7 Å off the site, and one O atom has moved 1.1 Å off its site. At a charge of +3, it has 2 O at 1.41 Å and 1 Al at 1.96 Å, where O had 1 Mo at 1.76 Å and 1 Al at 1.91 Å (of which 1 Mo is now 2.20 Å away), and lies 1.0 Å off the site, and 2 O atoms have moved 0.9 to 1.0 Å off their sites.", "At a charge of +1 it or the atoms near it can rearrange, but the best such structure that was found misses being stable by 0.22 eV where it comes nearest: it has 1 O at 1.40 Å, 1 Mo at 1.86 Å and 1 Al at 2.01 Å, where O had 1 Mo at 1.76 Å and 1 Al at 1.91 Å, and lies 0.7 Å off the site, and one O atom has moved 0.7 Å towards the defect's site.", "At a charge of 0 the defect can capture an electron from the conduction-band bottom, which frees 2.82 eV. The atoms then move, by 1.5 amu^½ Å in mass-weighted distance, and give 0.95 eV to phonons, so the emission peaks at 1.87 eV. Of that relaxation, 0.31 eV is the correction for the cell's size, mostly for the ions' polarisation beyond it. The motion and its forces are only those within the cell. By the forces that set off that motion, the phonons' mean energy is 89 meV, and so the Huang–Rhys factor is 11. That makes the band 0.68 eV wide at half its height in the cold, and 0.71 eV at 300 K. The two states' parabolas cross 0.93 eV up, which is the classical barrier to capture without light. Any error in HSE06's gap passes into these energies. Stiff modes rule the phonons' mean energy, so the Huang–Rhys factor is a lower bound. The electron is taken from its band's edge, though by this method it first traps itself in this crystal, by 0.88 eV, which would lower the zero-phonon line by as much. In our tests in GaN, this method's emission peaks were 0.15 to 0.9 eV too low.", "That near the valence-band top, and at so high a charge, (+3/+2) may not lie in the gap at all, given the error of the correction for the cell's size.", "The closed shell at a charge of +1 came out unstable beside a stable open one, from whose structure it wasn't started. So a lower form or spin of it may have been missed, and its energy and levels aren't settled.", "These numbers aren't settled, and are only for information. The charges that came out stable are +3, +2, 0 and −1. With the Fermi level at the valence-band top, the formation energy came out at 2.67 eV at a charge of +1. Counted from the valence-band top, the runs put the level (+2/0) at 1.42 eV.", "The size correction reaches 2.0 eV, so the energy at a charge of +3 is less sure. The level (+3/+2) lies inside r²SCAN's own valence band, and would leave the gap if it moved with that edge to HSE06's. By this method, the last hole at a charge of +3 is bound hardly more deeply, if at all, than one that traps itself in the perfect crystal, which gains 0.45 eV with its self-interaction avoided. So it may belong or pass to the host, and that charge may not be stable. Only the nearest neighbours are listed, so longer bonds may be left out. In such a compound of Mo, HSE06's gap may be too wide as well as too narrow, and the levels' depths err with it. The edges' error also passes into the formation energies of charged states, and of those with a shallow or localised carrier."]}, "run_times": {"this_property": ["Our DFT code, r²SCAN single point (68 atoms, 8 k-points): 30 s on 4 vCPUs (Intel Xeon).", "Our DFT code, HSE06 single point with band energies (68 atoms, 4 k-points, bands at 2 k-points): 4.0 min on 32 vCPUs (AMD EPYC).", "Our DFT code, r²SCAN single point with band energies (68 atoms, 24 k-points, bands at 4 k-points): 24 s on 16 vCPUs (AMD EPYC).", "Our DFT code, r²SCAN DFPT Γ-point phonons, permittivity and Born charges with their ground state (68 atoms, 8 k-points, further k-points of its own for the field's response): 5.5 min on 16 vCPUs (AMD EPYC).", "pydefect, finite-size charge corrections, 19 runs: 2 to 4 s each on 4 vCPUs, summing to 47 s.", "Its runs, timed or not, include those on the perfect crystal, and any on an element, but not those behind its hull of competing phases."]}}